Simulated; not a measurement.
{"formula": "La2YFeSn", "space_group": "P4/mmm", "property": "magnetic ground state among collinear orders", "method": {"name": "r²SCAN", "program": "dft", "known_error": "On metals of V to Ni other than oxides and halides in our tests, it told rightly whether a magnet has a net moment or is an antiferromagnet in 82 of 96, made strong magnets' net moments 14% too large on average, and gave moments to 13 of 22 that have no magnetic order. Its competing phases and elements may have used any of our builds. Put on one zero, their energies agreed within 0.13 meV per atom in nine of ten, but about one magnetic run in fifty ended in another state."}, "notes": ["The moments are spins alone, and a site's is that within a sphere whose radius is about 0.4 of its atom's shortest bond.", "The values leave out spin–orbit coupling.", "r²SCAN puts the magnetic metals Cr, Fe and Co too low in energy beside many of their compounds, so one that has been made can seem unstable, most of all where that element is among its competing phases.", "Plain r²SCAN's moments in the antiferromagnetic metals that we tested were about right where the measured ones are large, but 1 to 2 μB too high where those are about 2 μB or less. Plain r²SCAN also gives moments, small or large, to many metals that have no magnetic order."], "caution": "Some of these results are doubtful; see the notes after them.", "values": {"magnetic_order": "antiferromagnetic", "kind_of_order_is_decided_in_this_method": false, "net_moment_μB_per_formula_unit": 0.0, "site_moments_μB": {"Fe": [0.15, -0.15]}}, "structure": {"cell": {"a": 5.037, "c": 5.433}, "sites": [["La", "2e", 0, 0.5, 0.5], ["Y", "1a", 0, 0, 0], ["Fe", "1b", 0, 0, 0.5], ["Sn", "1c", 0.5, 0.5, 0]], "relaxed_in": "r²SCAN", "starting_structure": "a calculated one from the Alexandria database"}, "ground_state": {"method": "r²SCAN", "program": "dft", "energy_above_hull_meV_per_atom": 185}, "notes_on_the_results": {"notes": ["The magnetic order is undecided, since the lowest states are too close to rank with confidence. The values are for one of them. Spins are opposed in all of the Fe–Fe pairs at 5.04 Å and in all at 5.43 Å. The spins form alternating (111) layers, 3.0 Å apart. DFT often gives a metal weak moments that the real one lacks, so this one's may not be real.", "This is the lowest state found from six collinear starts. With the two compared states relaxed and with the full k-points, this state lies 0.6 meV per Fe below the state without moments."]}}